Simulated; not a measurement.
{"formula": "La2CuP2O", "space_group": "C2/m", "property": "spin–orbit splittings at the band edges", "method": {"name": "r²SCAN with spin–orbit coupling", "program": "dft", "known_error": "In our tests on 11 semiconductors with no atom heavier than tellurium, r²SCAN's split-off energies were typically 5% under the measured ones (in Carrier and Wei, arXiv:cond-mat/0403409), while its gaps are usually too narrow, and its spin splittings have had only one test against measurement (Sakano et al., arXiv:1205.3005)."}, "notes": ["The bands, and so the gap, were made self-consistent with spin–orbit coupling, with no atom moved.", "The crystal has an inversion, which with time reversal keeps every level twofold, so no band's spins are split.", "Coordinates of k are in the reciprocal axes of the conventional cell.", "The remaining notes are on the crystal's structure and ground state.", "r²SCAN puts Cu's and Ag's filled d levels too high, so such a compound's gap is typically 0.6 to 1.1 eV too narrow, and can close."], "structure": {"cell": {"a": 15.122, "b": 4.153, "c": 10.043, "beta": 129.88}, "sites": [["La", "4i", 0.1287, 0, 0.4516], ["La", "4i", 0.173, 0, 0.1131], ["Cu", "4i", 0.4056, 0, 0.1897], ["P", "4i", 0.1437, 0, 0.7737], ["P", "4i", 0.4651, 0, 0.8632], ["O", "4i", 0.2776, 0, 0.424]], "relaxed_in": "r²SCAN", "starting_structure": "a guess, made by putting other elements into another crystal's structure, and relaxing or resizing it with learned potentials"}, "values": {"r²SCAN_gap_without_the_coupling_eV": 0.07, "r²SCAN_gap_with_the_coupling_eV": 0.06, "valence_top_at": "near k = (0.21, 0, 0.1)", "conduction_bottom_at": "near k = (0.33, 0, −0.43)", "valence_spin_splitting_meV": 0, "valence_spin_splitting_coefficient_α_eV_Å": 0, "conduction_spin_splitting_meV": 0, "conduction_spin_splitting_coefficient_α_eV_Å": 0}, "ground_state": {"method": "r²SCAN", "program": "dft", "energy_above_hull_meV_per_atom": 0, "magnetic_order": "none"}, "notes_on_the_results": {"notes": ["Without the coupling, neither edge is a threefold level that lies clear of the other bands, so no split-off energy is given."]}, "run_times": {"this_property": ["r²SCAN+SOC single point with band energies (12 atoms, 81 k-points, with a search for the band edges over many further k-points): 18 s on 16 vCPUs (AMD EPYC)."]}}